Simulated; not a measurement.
{"formula": "Na3PS4", "space_group": "P-42_1c", "property": "the optical frequencies, with the atoms that move in each", "method": {"name": "lattice dynamics at Γ, starting from the crystal as relaxed in LDA", "program": "our DFT code", "run_in": "LDA", "as_run": ["Our DFT code calculated the vibrations at Γ by perturbation theory in LDA, for the relaxed crystal."], "in_general": "The harmonic frequencies at the zone centre of the primitive cell are calculated in the ground state's own method and magnetic order, for a metal or an insulator. They leave out the longitudinal shift, anharmonicity and the rest of the zone, so they can't show that a crystal is stable. Against 15 or more crystals' measurements, r²SCAN's and HSE06's highest frequency was typically 2 or 3% off, more if soft. Our DFT code gives the force constants, or VASP the forces on displaced atoms, from which our own scripts take them. The scripts impose the crystal's symmetry and the acoustic sum rule, and find the modes."}, "notes": ["Our DFT code calculated the vibrations at Γ by perturbation theory in LDA, for the relaxed crystal."], "structure": {"cell": {"a": 6.761, "c": 6.891}, "sites": [["Na", "2a", 0, 0, 0], ["Na", "4d", 0, 0.5, 0.0704], ["P", "2b", 0, 0, 0.5], ["S", "8e", 0.1569, 0.1932, 0.3295]], "relaxed_in": "LDA", "starting_structure": "a measured one from the Crystallography Open Database"}, "values": {"lowest_optical_vibration_at_Γ_in_cm⁻¹": 30, "highest_vibration_at_Γ_without_the_longitudinal_shift_in_cm⁻¹": 556}, "notes_on_the_results": {"notes": ["Optical vibrations at Γ in cm⁻¹, each with the element that has the largest share of its kinetic energy: 30 (×2, 66% Na), 72 (81% Na), 84 (×2, 58% Na), 100 (58% S), 101 (×2, 46% Na), 102 (83% Na), 114 (×2, 58% S), 119 (59% S), 145 (×2, 64% S), 156 (83% S), 161 (×2, 87% Na), 162 (89% Na), 172 (×2, 72% Na), 184 (56% Na), 186 (79% Na), 194 (81% Na), 205 (×2, 69% Na), 208 (97% S), 212 (98% S), 213 (×2, 77% Na), 221 (98% S), 226 (99% S), 264 (80% S), 265 (88% S), 276 (×2, 80% S), 277 (×2, 81% S), 400 (100% S), 402 (100% S), 522 (62% P), 523 (×2, 62% P), 555 (65% P), 556 (×2, 65% P). In a polar crystal these are the transverse frequencies.", "Each element's frequency in cm⁻¹, if one of its atoms moved in every primitive cell, all in step, with the other atoms held, as a root mean square over sites and directions: Na 156, P 443 and S 264. The root mean square of all the frequencies at Γ, with the three acoustic ones as zero, is 262 cm⁻¹."]}, "run_times": {"this_calculation": ["Our DFT code, LDA DFPT Γ-point phonons with their ground state (16 atoms, 48 k-points): 53 s on 16 vCPUs (Intel Xeon)."]}}